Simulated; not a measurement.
{"formula": "PrPmO2S", "space_group": "P3m1", "property": "refractive index and optical absorption", "method": {"name": "r²SCAN by independent particles, moved to HSE06's gap, without excitons, local fields, phonons or spin–orbit coupling", "program": "our DFT code", "known_error": "We have no test with 4f electrons held in the core, and in our tests on 54 other crystals with direct gaps over 1.2 eV, it missed the refractive index measured below the gap by 3% on average."}, "notes": ["The 4f electrons of Pr and Pm are held in the core, so every transition from or to them is missing, and the real crystal can absorb light below these onsets.", "The onsets share the error of HSE06's gap. In our tests on six semiconductors with 4f electrons in the core, HSE06's gap was narrower than the measured one, mostly an edge of absorption, by 0.35 eV on average and by up to 0.6.", "The remaining notes are on the crystal's structure and ground state.", "Pr and Pm are calculated as trivalent, with their 4f electrons held in the core, so those moments and levels are left out. Their PAW files are pslibrary's, regenerated with an added f projector that was set by agreement with VASP.", "Pr's filled 4f level can really lie above the anions' bands, and narrow the gap greatly.", "The gap in r²SCAN is usually too narrow, unless a real 4f level lies inside it."], "structure": {"cell": {"a": 3.974, "c": 6.84}, "sites": [["Pr", "1a", 0, 0, 0], ["Pm", "1b", "1/3", "2/3", 0.4385], ["O", "1a", 0, 0, 0.3525], ["O", "1b", "1/3", "2/3", 0.0947], ["S", "1c", "2/3", "1/3", 0.7163]], "relaxed_in": "r²SCAN", "starting_structure": "a calculated one from the Open Quantum Materials Database"}, "values": {"refractive_index_at_long_wavelengths": 2.18, "electronic_permittivity": 4.76, "refractive_index_at_589_nm": 2.24, "birefringence_at_long_wavelengths": 0.002, "birefringence_at_589_nm": 0.001, "abbe_number": 27, "onset_of_direct_absorption_at_1_per_μm_eV": 4.75, "onset_above_band_gap_eV": 0.81, "onset_of_direct_absorption_at_10_per_μm_eV": 5.1, "direct_absorption_at_589_nm_per_μm": 0, "efficiency_of_an_ideal_solar_cell_0.5_μm_thick_by_direct_absorption_percent": 0.0}, "ground_state": {"method": "r²SCAN", "program": "our DFT code", "energy_above_hull_meV_per_atom": 3, "magnetic_order_without_4f_moments": "none"}, "notes_on_the_results": {"notes": ["Every transition is moved up by 0.64 eV, which makes the least direct gap 4.49 eV, as in HSE06. The band gap in HSE06 is 3.94 eV, and without phonons nothing is absorbed between the two.", "The transition across r²SCAN's least direct gap, at Γ, is weak: its Kane energy 2|p|²/m is 0.09 eV, as a mean over polarisations (0.13 across c and 0.00 along c). That is summed over the 2 transitions within about 0.03 eV of the lowest. The first transition at that point whose mean Kane energy is 1 eV or more lies 0.89 eV higher.", "Some polarisation reaches 1 per μm at 4.69 eV, and at 4.78 eV all of them do, a spread of 0.09 eV. By axis, it is first reached at 4.78 eV across c and 4.69 eV along c.", "Up to 11 eV, the mean ε₂, smoothed by 0.1 eV, has a peak of 11 at 8.1 eV."]}, "run_times": {"this_property": ["Our DFT code, HSE06 single point with band energies (5 atoms, 75 k-points, bands at 3 k-points): 17 s on 16 vCPUs (Intel Xeon).", "Our DFT code, r²SCAN single point with independent-particle optics, 2 runs (5 atoms, 196 k-points): 4 s (1 k-point for the optics, 21 empty bands) and 45 s (30 empty bands, k·p interpolation between the k-points) on 4 vCPUs (AMD EPYC).", "Together these used 7.8 vCPU-minutes."]}}